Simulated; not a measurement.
{"formula": "Hf2Ru5B4", "space_group": "Pbam", "property": "optical response and colour of a metal", "method": {"name": "r²SCAN", "program": "dft", "known_error": "In our tests on 21 metals, its reflectance near 633 nm missed the measured one by 4 percentage points in the median, but by 19 to 28 in copper, TiN and AuAl₂, and in an earlier test by 38 in VN."}, "notes": ["The spectrum is that of independent particles, without local fields or spin–orbit coupling. The free electrons' damping isn't calculated, but taken as 0.1 eV. The transitions between bands are smeared by 0.1 eV, and their lifetimes, which would smooth peaks and dips, are left out.", "A reflectance is a flat surface's at normal incidence, and the colour is that of its mirror reflection in daylight. They and ε are means over polarisations. The film is free-standing and has that mean ε, and the sunlight is AM1.5G. The sphere is far smaller than the wavelength, and a value for a range is a mean over photon energy.", "The lowest plasmon is taken as the first energy at which ε₁ rises through zero with an ε₂ under 2, or under 5 if that zero is sharp. The strongest peak of energy loss can lie far higher. Over 8 eV ε₁ often grazes zero, so the plasmon can be many eV wide, and another zero could have counted. Its energy hasn't been tested against measurement."], "values": {"unscreened_plasma_energy_of_free_electrons_eV": 2.34, "least_unscreened_plasma_energy_over_polarisations_eV": 1.38, "polarisation_of_plasmon_and_onset": "along c", "lowest_plasmon_eV": 23.3, "interband_onset_eV": null, "reflectance_percent": {"450 nm": 49, "550 nm": 49, "633 nm": 49, "650 nm": 49}, "permittivity_at_633_nm": {"ε1": 18, "ε2": 19}, "interband_ε2": {"0.5 eV": 21, "0.75 eV": 20, "1 eV": 19, "1.25 eV": 18, "1.5 eV": 17, "2 eV": 20, "3 eV": 23, "5 eV": 14}, "colour_CIELAB": {"L*": 75, "a*": 1, "b*": -1, "C*": 1}, "sunlight_absorbed_by_an_opaque_piece_percent": 51, "daylight_through_a_10_nm_film_percent": 20, "width_of_hyperbolic_range_eV": 0.0, "absorption_of_a_small_sphere_in_water_um2_per_um3": {"400 to 700 nm": 7.6, "700 to 1350 nm": 3.2}, "mean_interband_ε2_from_800_to_2500_nm": 19}, "structure": {"cell": {"a": 8.819, "b": 9.812, "c": 2.996}, "sites": [["Hf", "4g", 0.1666, 0.1815, 0], ["Ru", "2b", 0, 0, 0.5], ["Ru", "4h", 0.0851, 0.7326, 0.5], ["Ru", "4h", 0.1814, 0.4436, 0.5], ["B", "4g", 0.0305, 0.5834, 0], ["B", "4g", 0.1433, 0.8978, 0]], "relaxed_in": "r²SCAN", "starting_structure": "a guess, made by putting other elements into another crystal's structure, and relaxing or resizing it with learned potentials"}, "ground_state": {"method": "r²SCAN", "program": "dft", "energy_above_hull_meV_per_atom": 0, "magnetic_order": "none"}, "notes_on_the_results": {"notes": ["The free electrons' plasma energy is 2.34 eV (2.2 along a, 1.4 along b and 3.1 along c). The plasmon is given for light polarised along c, where the crystal conducts best. That polarisation's ε₁ first rises through zero at 0.68 eV, but with an ε₂ of 10 that is too damped to count as a plasmon. The lowest zero that is sharp, or has little loss, is the plasmon at 23.30 eV.", "Up to 8 eV, the mean ε₂ of the transitions between bands has a local peak of 23 at 3.0 eV. For light polarised along c, the ε₂ of the transitions between bands is already over 1 at 0.3 eV, the lowest energy that is looked at, so no onset is given. A clear window, in which it stays under 1 just above the plasmon, is looked for only where the plasmon lies under 5 eV.", "At 633 nm, depending on the polarisation, it reflects 52% along a, 46% along b and 49% along c, a contrast of 5 points by the unrounded values.", "The absorption of a small sphere of it in water has no strong, clear peak between 0.5 and 5 eV, but rises to 33 μm² per μm³ by 5 eV. The sphere's plasmon needs ε₁ near −3.5 and a small ε₂.", "From 4.57 eV to 5.74 eV, ε₁ is negative for one polarisation and positive for another, and that is the widest of several such stretches. But to count as hyperbolic it has to be larger in size than ε₂ in both, and no such range is 0.05 eV wide. Within that stretch it comes nearest at 5.16 eV, where ε is 1.0 + 13i along a, 2.1 + 13i along b and −1.9 + 16i along c."]}, "run_times": {"this_property": ["r²SCAN single point with independent-particle optics (22 atoms, 240 k-points, 120-point k-mesh for the optics, 302 bands, k·p interpolation between the k-points): 60 s on 16 vCPUs (AMD EPYC)."]}}